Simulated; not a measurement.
{"material": "amorphous Al₂Ba₂O₅ on 4H-SiC", "family": "amorphous insulators on GaN and silicon carbide", "design": {"channel": "4H-SiC", "host": "Al", "guest": "Ba", "share": 0.5, "nitrogen": 0}, "what": "one cell of amorphous Al₂Ba₂O₅", "formula": "Al24Ba24O60", "method": "Quenched from the melt with the learned potential PET-MAD, which also gave the vibrations, and relaxed with its cell in r²SCAN (our DFT code). The gap with vibrations is from one snapshot, so its difference from the gap at rest is noisy. A gap is at Γ. It passes over one filled level for every 20 anions, and up to as many empty ones that are spread over fewer than ten atoms. Our DFT code is version 0.2.0, and VASP is version 6.6.1, in our patched build r10. PET-MAD gives forces in two ways, as the gradient of its energy and by a quicker direct prediction, which needn't agree with it. This cell was quenched with the gradient, and the glasses in the method's own check against measurements with the direct forces. The optical permittivity is from r²SCAN in VASP.", "check_against_measurements": {"summary": "Barriers for holes were compared with 18 photoemission values from three groups, mostly of simple oxides on GaN. A change of insulator within one group's values was 0.63 eV off, against 1.03 eV for predicting no change, but among the metal oxides alone it was hardly better than predicting no change. Barriers for electrons failed the same check (1.6 eV off, no better than no change), and oxynitrides, the interface's own dipole and the other properties are unchecked.", "properties": {"barrier for holes": {"bar": "missed, with an error in a change of 0.63 eV, where 0.5 was allowed and predicting no change gives 1.03", "least_change_taken_as_resolved": "0.65 eV"}}, "failed": {"barrier for electrons": "an error in a change of 1.63 eV, against a bar of 0.50 and 1.60 for predicting no change"}}, "known_limit": "Against 12 measured cases on GaN and SiC, ten of this method's conduction edges were within about 0.8 eV, as often high as low. MgO's was about 3 eV too low, and that of an oxide of Al and Ti 1.5 eV too high. So a change in the barrier for electrons between insulators was no better than predicting none.", "caveats": ["By our own rule, a cell is partly crystallised if its cations' strongest Bragg peak is over half a perfect crystal's. Glassy ones have 0.15 to 0.4 of it, and some lie between.", "The hybrid's gaps of these glasses can miss those of real films by about 2 eV either way. Silica's is 9.9 eV against a measured 8.9 (Afanas'ev and Stesmans, 2000), and MgO's barriers on GaN are 2.3 eV for holes and 0.1 for electrons, against a measured 1.2 and 2.8 (Supardan and colleagues, 2019)."], "quench_ps": 13.8, "partly_crystallised": false, "density_g_cm3": 4.313, "optical_permittivity_zz": 2.98, "gap_ev": {"r2scan": 3.243, "hse06": 4.092, "dielectric_dependent_pbe0": 5.511, "dielectric_dependent_pbe0_with_vibrations": 5.14}, "cations": {"Al": {"anions_around": 4.0, "median_bond_angstrom": 1.767}, "Ba": {"anions_around": 6.167, "median_bond_angstrom": 2.771}}, "largest_force_left_ev_angstrom": 0.042, "structure_from_learned_potential": {"lattice_angstrom": [[12.472, 0.0, 0.0], [0.0, 12.472, 0.0], [0.0, 0.0, 12.472]], "sites_fractional": [["O", 0.7986, 0.6929, 0.7052], ["O", 0.8973, 0.5322, 0.5997], ["Al", 0.8426, 0.2118, 0.0129], ["O", 0.0081, 0.4286, 0.7716], ["O", 0.429, 0.4124, 0.6321], ["Ba", 0.3254, 0.4184, 0.4392], ["O", 0.0712, 0.9006, 0.7502], ["Ba", 0.4653, 0.2063, 0.6586], ["O", 0.4583, 0.0353, 0.3355], ["Al", 0.7447, 0.2747, 0.2401], ["O", 0.4818, 0.8589, 0.4767], ["Ba", 0.714, 0.4668, 0.0377], ["O", 0.2565, 0.9503, 0.875], ["Ba", 0.1367, 0.2088, 0.8855], ["O", 0.8102, 0.3314, 0.3553], ["Ba", 0.2548, 0.5109, 0.7223], ["O", 0.2566, 0.5291, 0.1119], ["Ba", 0.046, 0.6173, 0.4484], ["Ba", 0.85, 0.9541, 0.907], ["O", 0.9459, 0.9719, 0.3464], ["O", 0.8623, 0.9834, 0.7062], ["O", 0.6297, 0.8498, 0.7553], ["Ba", 0.5777, 0.9843, 0.8797], ["Al", 0.3503, 0.9392, 0.9854], ["Ba", 0.2995, 0.953, 0.4575], ["Al", 0.1202, 0.9056, 0.8859], ["O", 0.9888, 0.905, 0.1461], ["Ba", 0.5333, 0.6685, 0.3971], ["Ba", 0.7717, 0.9449, 0.2126], ["O", 0.3376, 0.4513, 0.9244], ["Al", 0.2339, 0.6057, 0.2254], ["Al", 0.8902, 0.2642, 0.4482], ["Ba", 0.0354, 0.2867, 0.1922], ["Al", 0.3037, 0.0148, 0.7505], ["Al", 0.4988, 0.5313, 0.6632], ["O", 0.2108, 0.299, 0.0757], ["O", 0.6471, 0.5139, 0.6796], ["O", 0.4424, 0.014, 0.7456], ["O", 0.0927, 0.7439, 0.5846], ["Al", 0.7674, 0.5907, 0.6156], ["O", 0.332, 0.7143, 0.2393], ["O", 0.1979, 0.5364, 0.3394], ["Ba", 0.6471, 0.4014, 0.4794], ["Al", 0.1675, 0.8134, 0.6774], ["O", 0.8235, 0.2972, 0.1256], ["O", 0.627, 0.3395, 0.1978], ["O", 0.2247, 0.7138, 0.7603], ["Al", 0.4572, 0.1642, 0.3948], ["Al", 0.6954, 0.1154, 0.4109], ["O", 0.8236, 0.1364, 0.4778], ["Al", 0.952, 0.0701, 0.4423], ["O", 0.263, 0.1472, 0.7345], ["O", 0.1751, 0.8976, 0.2999], ["Al", 0.0192, 0.0272, 0.0819], ["O", 0.003, 0.1977, 0.3938], ["O", 0.0267, 0.1351, 0.7348], ["O", 0.4112, 0.0631, 0.0131], ["O", 0.4258, 0.2586, 0.2961], ["Ba", 0.5434, 0.228, 0.0137], ["Al", 0.4728, 0.4972, 0.9064], ["O", 0.4947, 0.4683, 0.3335], ["Ba", 0.1447, 0.2077, 0.5768], ["O", 0.4415, 0.8385, 0.9491], ["O", 0.4503, 0.6204, 0.5698], ["Ba", 0.9606, 0.7078, 0.0748], ["O", 0.6547, 0.2913, 0.6771], ["Al", 0.9985, 0.0084, 0.6829], ["Al", 0.0551, 0.9569, 0.2617], ["O", 0.079, 0.782, 0.9349], ["Ba", 0.7426, 0.8618, 0.5924], ["Ba", 0.4421, 0.7959, 0.6846], ["O", 0.6723, 0.9795, 0.4217], ["O", 0.2626, 0.916, 0.6532], ["Al", 0.661, 0.396, 0.7669], ["O", 0.4609, 0.5811, 0.791], ["Al", 0.916, 0.4196, 0.8801], ["Al", 0.4931, 0.3682, 0.2361], ["O", 0.3475, 0.1698, 0.4845], ["Al", 0.9864, 0.4277, 0.6301], ["O", 0.9102, 0.5358, 0.9602], ["Al", 0.3016, 0.408, 0.0587], ["O", 0.5902, 0.8457, 0.2684], ["O", 0.584, 0.1916, 0.4554], ["O", 0.734, 0.1574, 0.9412], ["O", 0.9371, 0.2904, 0.9401], ["Ba", 0.2709, 0.6871, 0.9601], ["O", 0.0319, 0.0262, 0.5465], ["O", 0.758, 0.8153, 0.0148], ["Ba", 0.5076, 0.7469, 0.118], ["O", 0.1369, 0.7044, 0.1817], ["O", 0.4282, 0.3689, 0.1105], ["O", 0.5653, 0.3919, 0.8739], ["O", 0.7823, 0.4076, 0.8346], ["Ba", 0.6705, 0.6932, 0.863], ["O", 0.9241, 0.3149, 0.5724], ["O", 0.5411, 0.5754, 0.0022], ["Al", 0.548, 0.9289, 0.3737], ["O", 0.0635, 0.0146, 0.9524], ["O", 0.7106, 0.6175, 0.4925], ["Al", 0.2307, 0.8105, 0.2036], ["O", 0.2773, 0.8861, 0.0944], ["O", 0.0964, 0.0791, 0.1892], ["O", 0.9029, 0.0999, 0.0714], ["Ba", 0.986, 0.6623, 0.7655], ["O", 0.116, 0.4445, 0.5752], ["Ba", 0.3067, 0.1229, 0.1774], ["Ba", 0.8303, 0.2005, 0.7295], ["O", 0.7208, 0.1413, 0.2737]]}, "structure_after_r2scan": {"lattice_angstrom": [[12.028, -0.483, -0.208], [-0.483, 12.271, -0.209], [-0.208, -0.209, 12.817]], "sites_fractional": [["O", 0.8085, 0.7162, 0.7209], ["O", 0.8772, 0.5344, 0.6025], ["Al", 0.8225, 0.2166, 0.0131], ["O", 0.9907, 0.4204, 0.7633], ["O", 0.4436, 0.4078, 0.5961], ["Ba", 0.3256, 0.3873, 0.4239], ["O", 0.0691, 0.9054, 0.7443], ["Ba", 0.491, 0.2106, 0.6559], ["O", 0.4471, 0.0227, 0.3374], ["Al", 0.7688, 0.2762, 0.2473], ["O", 0.4828, 0.8648, 0.4865], ["Ba", 0.67, 0.4196, 0.042], ["O", 0.2598, 0.95, 0.885], ["Ba", 0.1332, 0.2358, 0.8983], ["O", 0.8558, 0.333, 0.355], ["Ba", 0.2564, 0.5821, 0.6537], ["O", 0.2884, 0.5311, 0.1264], ["Ba", 0.0368, 0.6117, 0.4417], ["Ba", 0.8502, 0.8991, 0.8541], ["O", 0.9565, 0.9695, 0.3375], ["O", 0.8664, 0.9926, 0.681], ["O", 0.6485, 0.8812, 0.7751], ["Ba", 0.6093, 0.9902, 0.9414], ["Al", 0.3566, 0.9092, 0.9856], ["Ba", 0.2798, 0.9291, 0.4599], ["Al", 0.1143, 0.9103, 0.8843], ["O", 0.9649, 0.9079, 0.1284], ["Ba", 0.5182, 0.6666, 0.408], ["Ba", 0.7553, 0.9343, 0.2051], ["O", 0.3336, 0.4156, 0.9374], ["Al", 0.2201, 0.5925, 0.2297], ["Al", 0.9181, 0.2577, 0.449], ["Ba", 0.0571, 0.3098, 0.2144], ["Al", 0.3192, 0.033, 0.78], ["Al", 0.4964, 0.5306, 0.6585], ["O", 0.228, 0.2913, 0.096], ["O", 0.646, 0.5327, 0.6871], ["O", 0.4639, 0.0435, 0.7967], ["O", 0.1492, 0.7561, 0.5632], ["Al", 0.763, 0.614, 0.6279], ["O", 0.3053, 0.7144, 0.2735], ["O", 0.1634, 0.5028, 0.3192], ["Ba", 0.6785, 0.4022, 0.4822], ["Al", 0.1758, 0.8332, 0.6798], ["O", 0.8448, 0.2926, 0.1337], ["O", 0.6555, 0.3555, 0.2417], ["O", 0.2102, 0.7365, 0.7712], ["Al", 0.4634, 0.1533, 0.3993], ["Al", 0.7092, 0.1089, 0.403], ["O", 0.8453, 0.1252, 0.4662], ["Al", 0.976, 0.0639, 0.4395], ["O", 0.2892, 0.1697, 0.7775], ["O", 0.1737, 0.9124, 0.2629], ["Al", 0.9871, 0.0316, 0.0593], ["O", 0.0408, 0.1987, 0.4116], ["O", 0.0457, 0.1437, 0.7284], ["O", 0.4194, 0.0337, 0.0368], ["O", 0.434, 0.2471, 0.3031], ["Ba", 0.4562, 0.2165, 0.9398], ["Al", 0.4552, 0.4835, 0.8893], ["O", 0.491, 0.4656, 0.3385], ["Ba", 0.1739, 0.2182, 0.5999], ["O", 0.454, 0.8219, 0.9413], ["O", 0.4498, 0.6381, 0.5888], ["Ba", 0.928, 0.705, 0.0694], ["O", 0.6831, 0.3141, 0.6764], ["Al", 0.0093, 0.0144, 0.6724], ["Al", 0.0464, 0.9676, 0.2356], ["O", 0.0458, 0.7907, 0.9277], ["Ba", 0.7205, 0.8686, 0.5813], ["Ba", 0.4532, 0.826, 0.711], ["O", 0.6749, 0.9709, 0.4061], ["O", 0.2786, 0.9443, 0.6693], ["Al", 0.6713, 0.4166, 0.7694], ["O", 0.4348, 0.5622, 0.7803], ["Al", 0.9212, 0.4284, 0.8839], ["Al", 0.5108, 0.3592, 0.2485], ["O", 0.3574, 0.1645, 0.4904], ["Al", 0.9702, 0.4326, 0.6282], ["O", 0.9929, 0.5399, 0.9519], ["Al", 0.3251, 0.403, 0.0763], ["O", 0.5654, 0.8268, 0.2696], ["O", 0.6016, 0.1834, 0.4559], ["O", 0.683, 0.2139, 0.9681], ["O", 0.9163, 0.2926, 0.9304], ["Ba", 0.2035, 0.641, 0.9635], ["O", 0.0563, 0.02, 0.5435], ["O", 0.7414, 0.8026, 0.0189], ["Ba", 0.4748, 0.7129, 0.118], ["O", 0.1217, 0.6806, 0.1696], ["O", 0.4587, 0.3642, 0.1184], ["O", 0.5497, 0.3883, 0.8427], ["O", 0.7811, 0.4605, 0.8582], ["Ba", 0.6394, 0.6938, 0.8698], ["O", 0.9151, 0.3098, 0.5736], ["O", 0.5312, 0.561, 0.9882], ["Al", 0.5367, 0.9197, 0.371], ["O", 0.0579, 0.0225, 0.9441], ["O", 0.7097, 0.6519, 0.5092], ["Al", 0.2197, 0.7972, 0.1975], ["O", 0.2815, 0.8326, 0.0799], ["O", 0.0701, 0.0936, 0.1679], ["O", 0.8585, 0.0803, 0.0247], ["Ba", 0.9917, 0.6525, 0.7714], ["O", 0.0949, 0.4686, 0.5664], ["Ba", 0.3066, 0.103, 0.1808], ["Ba", 0.8396, 0.1986, 0.7304], ["O", 0.7326, 0.14, 0.2729]]}, "run_times": ["r²SCAN and HSE06 on the channel's crystal in our DFT code (8 atoms): 8 s on 16 vCPUs (Intel Xeon).", "melt and quench of the insulator on the channel with PET-MAD, 10 runs (279 atoms): 1,095 to 4,038 s each on 16 vCPUs (AMD EPYC, Intel Xeon).", "r²SCAN relaxation of the stack in our DFT code, 10 runs (375 atoms): 244 to 581 s each on 16 vCPUs (AMD EPYC, Intel Xeon).", "melt, quench and vibrations of the glass with PET-MAD, on its energy's gradient, 6 runs (108 atoms): 2,000 to 3,455 s each on 4 vCPUs (AMD EPYC, Intel Xeon).", "r²SCAN relaxation of the glass in our DFT code, 6 runs (108 atoms): 243 to 555 s each on 16 vCPUs (AMD EPYC, Intel Xeon).", "levels of the glass in our DFT code, once with HSE06 and twice with dielectric-dependent PBE0, 6 runs (108 atoms): 201 to 757 s each on 16 vCPUs (AMD EPYC, Intel Xeon)."]}